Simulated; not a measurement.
{"formula": "MnNb2O6", "space_group": "C2/m", "property": "band gap and magnetic moments under pressure", "method": {"name": "r²SCAN+U (U = 1.7 eV on Mn), from cells of slightly less and more volume with the shape and atoms relaxed, at 0 K", "program": "dft", "known_error": "In our tests of r²SCAN on nine mostly stiff crystals without moments, the gap's dE/d ln V was on average 1.0 eV from the measured one and its dE/dP 7 meV per GPa, though a soft crystal's error per GPa can be many times that, and those tests say nothing of a magnet's slopes."}, "notes": ["The remaining notes are on the crystal's structure and ground state.", "In our tests on oxides of divalent Mn or Ni, the gap in r²SCAN with a U was mostly too narrow, by up to 1.8 eV.", "r²SCAN+U can choose the wrong magnetic order, or give one to a crystal that really has none."], "structure": {"cell": {"a": 9.902, "b": 3.768, "c": 6.8, "beta": 115.3}, "sites": [["Mn", "2a", 0, 0, 0], ["Nb", "4i", 0.1819, 0, 0.6422], ["O", "4i", 0.017, 0, 0.7036], ["O", "4i", 0.3027, 0, 0.4322], ["O", "4i", 0.3452, 0, 0.8992]], "relaxed_in": "r²SCAN+U (U = 1.7 eV on Mn)", "starting_structure": "a calculated one from the Open Quantum Materials Database"}, "values": {"gap_slope_with_pressure_meV_per_GPa": -58.7, "gap_slope_with_log_volume_eV": 6.61, "least_direct_gap_slope_with_log_volume_eV": 6.87, "log_moment_slope_with_log_volume": 0.06, "hydrostatic_bulk_modulus_GPa": 113}, "ground_state": {"method": "r²SCAN+U", "program": "dft", "energy_above_hull_meV_per_atom": 44, "band_gap_eV": 2.83, "magnetic_order": "antiferromagnetic"}, "notes_on_the_results": {"notes": ["With 2% less and more volume (steps of 0.02 in ln V), and the shape and atoms relaxed, in the same magnetic order, the pressure changes by +2.35 and −2.15 GPa, which is a bulk modulus of 113 GPa. Each 1% of volume changes a by 0.28%, b by 0.21% and c by 0.48%, and the angles too.", "The r²SCAN+U gap changes by −131 meV when squeezed and by +133 meV when stretched, so dE/d ln V is 6.61 eV and dE/dP is −58.7 meV per GPa.", "The least direct gap changes by −137 meV when squeezed and by +138 meV when stretched, so its dE/d ln V is 6.87 eV and its dE/dP is −61.0 meV per GPa.", "The integral of the spin density's size, which is 0.55 μB per atom, changes by −0.12% when squeezed and by +0.11% when stretched, so d ln m/d ln V is 0.06.", "The remaining notes are on the crystal's structure and ground state.", "The crystal lies 44 meV per atom above another structure of this formula, a measured one (COD 8103682) in space group Pbcn."]}, "run_times": {"this_property": ["r²SCAN+U relaxation in a fixed cell, 7 runs (18 atoms, 180 k-points, spin-polarised): from 25 s (4 steps) to 1.9 min (5 steps) on 16 vCPUs (Intel Xeon), summing to 6.1 min.", "r²SCAN+U single point with band energies, 3 runs (18 atoms, 180 k-points, bands at 51 k-points, spin-polarised): 23 to 31 s each on 16 vCPUs (Intel Xeon), summing to 80 s.", "Together these used 2.0 vCPU-hours."]}}